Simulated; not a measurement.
{"formula": "GdBi2O4Cl", "space_group": "P4/mmm", "property": "orbital make-up of the electronic states", "method": {"name": "r²SCAN, with Löwdin's projections of the states", "program": "our DFT code", "known_error": "In our tests on 61 crystals, our DFT code and VASP agreed within 0.05 eV on a centre and 1 point on a share nine times in ten, but another choice of orbitals often changes a share by 10 to 60% of itself, and typically moves a centre by 0.1 eV, or by 0.3 for an early metal's d and 0.7 for a metal's p."}, "notes": ["Our DFT code projects the states on free atoms' orbitals, made orthogonal by Löwdin's method, and our own script averages over energy, so counts and shares are approximate.", "A shell's centre is the mean energy of the middle 80% of its filled states, over all its element's atoms, and its marks are the means around their 10% and 90% points. Its count includes its share of the bonds, so a formally empty shell has one too.", "What a shell has below the lowest energy that is counted, as in the 2s bands of N, O and F, is left out, so its count can be short.", "r²SCAN puts Gd's filled 4f states about 3 eV too high, and its empty ones too low.", "Energies are from the valence-band top, and states are counted down to −12 eV, or −17 for Bi 6s. A shell may have gaps between its marks, so its centre is a mean and needn't be a level. Weight in a distant band can pull a mark far out, and the centre too.", "The shares of the highest filled and the lowest empty state are means over any states that are degenerate with them. Those within 0.3 eV can differ, since a flatter band nearby can outweigh that state.", "The rest of the states lies in shells that aren't named, such as most elements' outer s, or in no orbital, as between the atoms. Most metals' empty p shells aren't projected on, so their neighbours' counts and shares take in part of that weight.", "The d shell of Gd is wide enough to take in part of the neighbours' states, so its weight in the filled states can be too high.", "These states are calculated without spin–orbit coupling, which would split Bi 6p and Gd 4f.", "The remaining notes are on the crystal's structure and ground state.", "The gap in r²SCAN is typically 20 to 30% too narrow, by our tests.", "With spin–orbit coupling a gap in r²SCAN is usually too narrow, so it needn't be nearer the real one than the gap without.", "r²SCAN can choose the wrong magnetic order, or give one to a crystal that really has none."], "values": {"filled_shells": {"Gd 5d": {"electrons_per_atom": 1.1, "centre_eV": -2.83, "lower_mark_eV": -4.7, "upper_mark_eV": -1.1}, "Gd 4f": {"electrons_per_atom": 7.1, "centre_eV": -2.25, "lower_mark_eV": -2.6, "upper_mark_eV": -1.6}, "Bi 6s": {"electrons_per_atom": 1.7, "centre_eV": -8.22, "lower_mark_eV": -10.0, "upper_mark_eV": -1.3}, "Bi 6p": {"electrons_per_atom": 1.4, "centre_eV": -3.34, "lower_mark_eV": -4.5, "upper_mark_eV": -1.1}, "O 2p": {"electrons_per_atom": 5.0, "centre_eV": -2.21, "lower_mark_eV": -4.7, "upper_mark_eV": -0.6}, "Cl 3p": {"electrons_per_atom": 5.6, "centre_eV": -1.92, "lower_mark_eV": -3.6, "upper_mark_eV": -1.1}}, "shares_within_0.3_eV_of_the_valence_band_top_percent": {"O 2p": 67, "Cl 3p": 11, "Bi 6s": 10, "Bi 6p": 6, "Gd 4f": 4, "Gd 5d": 1, "the rest": 2}, "shares_within_0.3_eV_of_the_conduction_band_bottom_percent": {"Bi 6p": 73, "Bi 6s": 4, "Gd 5d": 3, "O 2p": 3, "Cl 3p": 1, "the rest": 16}, "shares_of_the_highest_filled_state_percent": {"O 2p": 87, "Gd 4f": 12, "the rest": 1}, "shares_of_the_lowest_empty_state_percent": {"Bi 6p": 76, "Bi 6s": 4, "Gd 5d": 3, "O 2p": 1, "the rest": 16}}, "structure": {"cell": {"a": 3.885, "c": 9.02}, "sites": [["Gd", "1a", 0, 0, 0], ["Bi", "2h", 0.5, 0.5, 0.2787], ["O", "4i", 0, 0.5, 0.157], ["Cl", "1b", 0, 0, 0.5]], "relaxed_in": "r²SCAN", "starting_structure": "a measured one from the Crystallography Open Database"}, "ground_state": {"method": "r²SCAN", "program": "our DFT code", "energy_above_hull_meV_per_atom": 0, "magnetic_order": "antiferromagnetic"}, "run_times": {"this_property": ["Our DFT code, r²SCAN single point with density of states (16 atoms, 5×5×5 k-mesh, 11×11×11 k-mesh for the density of states, spin-polarised): 42 s on 16 vCPUs (AMD EPYC)."]}}